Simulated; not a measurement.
{"formula": "Mg", "space_group": "P6_3/mmc", "property": "orbital make-up of the electronic states", "method": {"name": "r²SCAN, with Löwdin's projections of the states", "program": "our DFT code", "known_error": "In our tests on 61 crystals, our DFT code and VASP agreed within 0.05 eV on a centre and 1 point on a share nine times in ten, but another choice of orbitals often changes a share by 10 to 60% of itself, and typically moves a centre by 0.1 eV, or by 0.3 for an early metal's d and 0.7 for a metal's p."}, "notes": ["Densities of states are of both spins, and are converged to about 5%, except beside narrow peaks and in dips. Those at the Fermi level are averaged over about 0.1 eV, so beside a steep edge they take in its tail."], "structure": {"cell": {"a": 3.176, "c": 15.579}, "sites": [["Mg", "2b", 0, 0, 0.25], ["Mg", "4f", "1/3", "2/3", 0.0838]], "relaxed_in": "r²SCAN", "starting_structure": "a calculated one from the Alexandria database"}, "values": {"states_at_the_fermi_level_per_eV_per_atom": 0.44, "mean_states_per_eV_per_atom_in_ranges_from_the_fermi_level": {"−1.5 to 0 eV": 0.38, "−0.3 to 0 eV": 0.42, "0 to 0.3 eV": 0.43, "0 to 1.5 eV": 0.44}}, "ground_state": {"method": "r²SCAN", "program": "our DFT code", "energy_above_hull_meV_per_atom": 14, "magnetic_order": "none"}, "notes_on_the_results": {"notes": ["This analysis names no shell of its elements.", "Within 1.5 eV of the Fermi level the density of states, per eV and atom and averaged over about 0.1 eV, is highest (0.53) at +1.35 eV. Within 1.5 eV of the Fermi level it is lowest (0.33) at −0.45 eV.", "The remaining notes are on the crystal's structure and ground state.", "The crystal's relaxation began in space group Cmcm with 6 atoms in the primitive cell, and ended within 0.03 Å of the higher symmetry of space group P6_3/mmc.", "The crystal lies 14 meV per atom above another structure of this formula, a measured one (COD 9012001) in space group P6_3/mmc too but with its atoms arranged differently."]}, "run_times": {"this_property": ["Our DFT code, r²SCAN single point with density of states (6 atoms, 507 k-points, 2,880-point k-mesh for the density of states): 15 s on 16 vCPUs (Intel Xeon)."]}}